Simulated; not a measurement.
{"material": "amorphous Si₆₅Al₃₅ oxide", "family": "silicate glasses and oxynitrides", "design": {"base": "Si", "second": "Al", "second_percent": 35, "third": null, "third_percent": 0, "fourth": null, "fourth_percent": 0, "nitrogen": 0}, "nominal_atomic_percent": {"Al": 12.39, "O": 64.6, "Si": 23.01}, "method": "One cell of this glass, which learned potentials quenched from the melt and DFT then relaxed. One cell's values scatter about the glass's. Springs kept the hot anions from pairing. So fast a quench leaves more disorder than a real glass has, and the composition may really crystallise or unmix. VASP then calculated the cells in r²SCAN+rVV10 at one k-point, without spin. A cell counts as relaxed if no force is over 0.15 eV/Å. A learned potential proposes how the ions follow a strain or a field, and directions in which it slides are pinned. That can leave one cell's modulus a fifth too high. The moduli are Voigt's averages, an upper bound. Neighbours are counted within 1.32 times the cation's usual distance to its three nearest anions, and their means are over the cations. The mean bond length averages each kind of bond's median. The formation energy is from the elements' crystals and molecules, whose runs had their own cutoff and k-meshes, with no correction. The electrons' responses are plain r²SCAN's. The spectrum is of independent electrons on a finer mesh, with the empty bands raised by HSE06's shift. Tauc's line is fitted where α is 30,000 to 200,000 per cm, and no gap is given where it ends well below the cells' lowest transitions. The index is at 633 nm, from ε∞ in a finite field, with that spectrum's dispersion.", "check_against_measurements": {"summary": "Against measurements on dense films and bulk glasses of oxides and oxynitrides, this method's mean error, and its root-mean-square error in a change, were: density 1% low and 5% (45 cases); Young's modulus 18% low and 21% (29 cases); index 1% high and 3% (34 cases); dielectric constant κ 3% low and 37% (76 cases); Tauc gap 13% low and 23% (31 cases, and 1 with no value). Over amorphous materials of all sorts, they were 1% high and 2% for 50 bond lengths, and 1% high and 13% for 53 coordination numbers. No formation energy or thermal conductivity was compared.", "properties": {"density": {"bar": "met", "least_change_taken_as_resolved": "12%"}, "Young's modulus": {"bar": "missed, with an error in a change of 21% (23% among films), against a bar of 11% and 64% for predicting no change", "least_change_taken_as_resolved": "26%"}, "refractive index": {"bar": "missed, with an error in a change of 4.1% among films, against a bar of 3.5% and 19% for predicting no change", "least_change_taken_as_resolved": "7%"}, "dielectric constant κ": {"bar": "missed, with an error in a change of 37% (45% among films), against a bar of 15% and 90% for predicting no change", "least_change_taken_as_resolved": "57%"}, "Tauc gap": {"bar": "missed, with an error in a change of 23%, against a bar of 9% and 39% for predicting no change", "least_change_taken_as_resolved": "26%"}, "mean bond length": {"bar": "missed, with an error in a change of 2.7% among films, against a bar of 2% and 22% for predicting no change", "least_change_taken_as_resolved": "4%"}, "mean coordination number": {"bar": "missed, with an error in a change of 13% (15% among films), against a bar of 10% and 69% for predicting no change", "least_change_taken_as_resolved": "17%"}}}, "atoms_in_the_cell": {"Al": 12, "O": 62, "Si": 22}, "density_g_per_cm3": 2.453, "youngs_modulus_gpa": 91.74, "mean_coordination": 4.118, "mean_bond_length_angstrom": 1.687, "formation_energy_ev_per_atom": -3.013, "bulk_modulus_gpa": 49.06, "shear_modulus_gpa": 38.6, "failures": [], "structure_from_the_learned_potential": {"cubic_cell_side_angstrom": 10.955, "positions_angstrom": {"Al": [[1.268, 6.645, 6.769], [4.205, 6.089, 4.116], [3.858, 5.994, 8.403], [0.105, 8.959, 6.023], [1.574, 0.271, 5.952], [6.26, 4.131, 7.589], [5.434, 1.332, 1.545], [8.251, 5.118, 6.061], [6.742, 7.325, 2.86], [7.122, 6.567, 8.032], [8.308, 8.581, 6.478], [8.0, 8.275, 9.897]], "O": [[7.876, 4.846, 7.85], [0.678, 5.074, 6.703], [9.863, 3.374, 10.593], [9.678, 7.856, 9.937], [4.614, 2.858, 5.186], [6.837, 2.547, 3.634], [0.255, 10.482, 4.919], [6.166, 6.463, 1.48], [9.64, 9.929, 7.042], [5.468, 4.891, 3.682], [9.638, 8.349, 5.113], [5.217, 4.815, 10.49], [3.116, 8.892, 0.447], [5.141, 10.552, 0.947], [3.917, 6.99, 9.806], [0.205, 7.807, 2.93], [3.319, 2.899, 10.293], [5.694, 2.352, 0.25], [4.378, 1.418, 2.869], [1.375, 7.743, 9.85], [2.287, 2.968, 3.912], [7.66, 4.577, 0.332], [0.893, 1.636, 10.278], [5.071, 10.279, 4.315], [3.302, 5.089, 5.275], [2.254, 2.945, 6.512], [1.722, 2.815, 1.452], [6.781, 3.989, 5.84], [7.473, 9.533, 0.021], [0.125, 7.797, 7.568], [7.038, 6.716, 9.935], [9.067, 1.022, 3.872], [9.669, 1.234, 8.901], [2.684, 4.745, 8.358], [1.92, 9.564, 6.561], [6.58, 9.0, 2.503], [7.052, 9.281, 5.535], [3.289, 9.3, 8.769], [5.438, 3.033, 8.611], [0.371, 3.317, 8.447], [7.859, 6.79, 6.339], [0.12, 9.949, 9.148], [2.91, 0.644, 4.991], [2.918, 0.613, 0.481], [7.068, 0.569, 1.995], [1.147, 7.528, 5.255], [9.179, 4.791, 4.66], [2.851, 6.883, 3.314], [9.673, 4.89, 1.951], [2.883, 7.176, 7.307], [0.636, 0.882, 2.853], [5.48, 5.766, 7.727], [8.471, 7.27, 3.069], [0.657, 5.443, 3.703], [9.665, 9.78, 2.864], [0.587, 0.815, 7.231], [8.628, 2.518, 1.703], [10.73, 3.11, 3.417], [5.46, 7.481, 4.28], [7.614, 8.335, 8.175], [4.556, 8.875, 6.396], [3.087, 10.151, 2.714]], "Si": [[10.236, 4.643, 3.47], [3.2, 8.808, 7.231], [10.418, 0.03, 8.069], [1.305, 6.913, 3.722], [10.39, 0.074, 3.602], [2.927, 8.211, 9.965], [2.218, 2.025, 0.129], [6.701, 9.985, 1.318], [1.515, 3.986, 7.554], [1.143, 2.45, 2.912], [3.478, 10.242, 1.165], [7.986, 1.684, 2.889], [9.668, 8.24, 3.453], [3.092, 3.476, 5.214], [10.625, 2.406, 9.553], [6.478, 5.662, 0.143], [8.978, 3.878, 0.889], [4.911, 3.245, 10.127], [5.568, 8.978, 5.112], [0.031, 8.33, 9.178], [5.898, 3.575, 4.499], [3.841, 0.198, 3.785]]}}, "structure_relaxed_by_dft": {"cubic_cell_side_angstrom": 10.939, "positions_angstrom": {"Al": [[1.259, 6.634, 6.752], [4.203, 6.09, 4.103], [3.851, 5.984, 8.373], [0.108, 8.949, 6.015], [1.569, 0.277, 5.954], [6.26, 4.119, 7.572], [5.431, 1.332, 1.55], [8.254, 5.109, 6.057], [6.727, 7.314, 2.86], [7.121, 6.558, 8.018], [8.303, 8.569, 6.472], [7.978, 8.257, 9.886]], "O": [[7.873, 4.841, 7.843], [0.661, 5.065, 6.679], [9.842, 3.384, 10.567], [9.653, 7.82, 9.925], [4.614, 2.858, 5.187], [6.824, 2.547, 3.618], [0.254, 10.473, 4.917], [6.134, 6.467, 1.477], [9.629, 9.907, 7.032], [5.466, 4.892, 3.674], [9.626, 8.34, 5.103], [5.197, 4.801, 10.477], [3.118, 8.863, 0.461], [5.133, 10.531, 0.964], [3.921, 6.97, 9.782], [0.205, 7.798, 2.916], [3.309, 2.879, 10.259], [5.682, 2.342, 0.249], [4.368, 1.424, 2.867], [1.376, 7.725, 9.839], [2.301, 2.973, 3.89], [7.637, 4.578, 0.348], [0.88, 1.623, 10.257], [5.071, 10.279, 4.315], [3.303, 5.095, 5.269], [2.244, 2.941, 6.491], [1.721, 2.815, 1.438], [6.784, 3.989, 5.828], [7.463, 9.517, 0.025], [0.123, 7.782, 7.557], [7.012, 6.704, 9.915], [9.059, 1.023, 3.87], [9.635, 1.228, 8.892], [2.675, 4.738, 8.334], [1.909, 9.555, 6.563], [6.584, 8.992, 2.522], [7.05, 9.275, 5.533], [3.292, 9.287, 8.77], [5.434, 3.021, 8.589], [0.361, 3.312, 8.432], [7.862, 6.781, 6.327], [0.108, 9.925, 9.146], [2.899, 0.654, 4.992], [2.905, 0.598, 0.481], [7.063, 0.569, 1.991], [1.15, 7.528, 5.245], [9.172, 4.787, 4.654], [2.859, 6.888, 3.3], [9.679, 4.88, 1.944], [2.871, 7.17, 7.3], [0.64, 0.878, 2.833], [5.476, 5.753, 7.71], [8.457, 7.248, 3.056], [0.669, 5.44, 3.701], [9.648, 9.767, 2.853], [0.586, 0.816, 7.236], [8.624, 2.513, 1.695], [10.726, 3.102, 3.428], [5.452, 7.477, 4.278], [7.606, 8.324, 8.164], [4.55, 8.868, 6.391], [3.077, 10.133, 2.726]], "Si": [[10.233, 4.637, 3.468], [3.195, 8.802, 7.228], [10.397, 0.026, 8.066], [1.312, 6.915, 3.71], [10.38, 0.075, 3.593], [2.928, 8.189, 9.96], [2.21, 2.011, 0.12], [6.697, 9.97, 1.329], [1.5, 3.978, 7.534], [1.15, 2.448, 2.901], [3.471, 10.219, 1.175], [7.981, 1.684, 2.883], [9.65, 8.227, 3.444], [3.091, 3.479, 5.2], [10.596, 2.401, 9.537], [6.452, 5.658, 0.143], [8.965, 3.879, 0.885], [4.9, 3.23, 10.104], [5.566, 8.975, 5.108], [0.025, 8.303, 9.169], [5.896, 3.574, 4.492], [3.832, 0.205, 3.789]]}}, "run_times": ["melt and quench on the learned potential PET-MAD-S 1.6, 3 runs (99 atoms): 3,892 to 4,091 s each on 4 vCPUs (AMD EPYC, Intel Xeon).", "r²SCAN+rVV10 relaxation in VASP, 6 runs (96 to 99 atoms): 202 to 366 s each on 16 vCPUs (AMD EPYC, Intel Xeon).", "r²SCAN response to a field in VASP, 4 runs (96 to 99 atoms): 764 to 1,531 s each on 16 vCPUs (AMD EPYC, Intel Xeon).", "r²SCAN+rVV10 force constants in VASP, 4 runs (96 to 99 atoms): 385 to 668 s each on 16 vCPUs (AMD EPYC, Intel Xeon).", "r²SCAN+rVV10 elastic constants in VASP, 6 runs (96 to 99 atoms): 527 to 1,109 s each on 16 vCPUs (AMD EPYC, Intel Xeon).", "HSE06 levels in VASP, 4 runs (96 to 99 atoms): 106 to 147 s each on 16 vCPUs (AMD EPYC, Intel Xeon).", "r²SCAN optical spectrum in VASP, 4 runs (96 to 99 atoms): 313 to 593 s each on 16 vCPUs (AMD EPYC, Intel Xeon).", "r²SCAN response to a field in VASP (again, by damped steps, as the Born charges had missed their sum rule) (99 atoms): 1,891 s on 16 vCPUs (AMD EPYC).", "melt and quench on the learned potential PET-MAD-S 1.6 (with VASP's single points, to correct its pressure), 3 runs (96 atoms): 5,797 to 6,787 s each on 4 vCPUs (AMD EPYC)."]}